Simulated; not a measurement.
{"formula": "Sr3B2S6", "space_group": "C2/c", "property": "point defect", "of": {"defect": "N on S's site", "site": ["S", "8f", 0.0744, 0.2027, 0.9294]}, "method": {"name": "HSE06 supercell at one k-point, with the atoms held where r²SCAN left them after a search in PBEsol, and corrected for its size", "program": "VASP 6.6.1, with our DFT code for the band gap and the permittivities, and pydefect 0.10.1 for the correction"}, "notes": ["Charges from +1 to −1 were calculated, in a supercell of 66 atoms whose images lie 10.2 Å apart. There, at one mean-value k-point, away from Γ, VASP relaxed twelve defect structures with PBEsol, and then, with r²SCAN, the best at each charge that the defect held. A relaxation stops, often at its first step in the second functional, once it is predicted to gain under 4 meV more in the first or 8 meV in the second, and that gain is counted. One that runs out of steps may have up to 50 meV left. The size correction (after Kumagai and Oba) uses a static permittivity of 8.8 to 9.2 by axis. Of three sites it is on the one that is lowest at a charge of −1, by 0.07 and 0.14 eV in PBEsol. Its other charges were started only there, and on another site its levels may differ.", "Only the nearest neighbours are listed, so longer bonds may be left out.", "The remaining notes are on the crystal's structure and ground state.", "The gap in r²SCAN is typically 20 to 30% too narrow, by our tests."], "caution": "Some of these results are doubtful; see the notes after them.", "structure": {"cell": {"a": 10.241, "b": 6.646, "c": 15.512, "beta": 102.3}, "sites": [["Sr", "4e", 0, 0.0192, 0.25], ["Sr", "8f", 0.1628, 0.4862, 0.5868], ["B", "8f", 0.1386, 0.3967, 0.8649], ["S", "8f", 0.0744, 0.2027, 0.9294], ["S", "8f", 0.111, 0.3416, 0.3923], ["S", "8f", 0.2218, 0.3069, 0.7801]], "relaxed_in": "r²SCAN", "starting_structure": "a measured one from the Crystallography Open Database"}, "values": {"host_band_gap_eV": 3.3, "stable_charges": [1, 0, -1], "transition_levels": [{"charges": "+1/0", "above_valence_band_eV": 1.05, "below_conduction_band_eV": 2.25}, {"charges": "0/-1", "above_valence_band_eV": 1.28, "below_conduction_band_eV": 2.02}]}, "ground_state": {"method": "r²SCAN", "program": "our DFT code", "energy_above_hull_meV_per_atom": 0, "magnetic_order": "none"}, "notes_on_the_results": {"notes": ["VASP then ran HSE06 on three of the defect's structures and on the perfect cell, with the atoms held. Those are the states that were stable in r²SCAN or might become so, and the hybrid hasn't tested any other charge. The valence-band top is the perfect cell's highest level, moved by r²SCAN's step from its k-point to the true top, and the gap of 3.3 eV is HSE06's by our DFT code.", "As the Fermi level rises through the gap, the defect's charge goes from +1 to 0, then −1. (+1/0) lies 1.05 eV above the valence-band top and 2.25 eV below the conduction-band bottom. (0/−1) lies 1.28 eV above the valence-band top and 2.02 eV below the conduction-band bottom.", "Counting from the valence-band top, the study from r²SCAN's energies, in the same gap, has (+1/0) at 0.90 eV; (0/−1) at 1.30 eV.", "At a charge of −1, it has 1 B at 1.38 Å, where S had 1 B at 1.84 Å, and lies 0.4 Å off the site. At a charge of 0, with one unpaired electron and 71% of the atoms' spin on one N, it has 1 B at 1.38 Å, where S had 1 B at 1.84 Å, and lies 0.6 Å off the site. At a charge of +1, it has 1 B at 1.37 Å, where S had 1 B at 1.84 Å, and lies 1.4 Å off the site.", "The charge 0 is stable by only 0.11 eV, which is within this method's error, so it may not be stable at all. HSE06 often makes so wide a gap too narrow, by a few tenths of an eV or, in the widest, by over 2 eV, so levels may lie further from one edge or both than is given, and one just inside the true gap may be missed."], "on_the_method": {"known_error": "Only two deep acceptors' levels were checked, which were 0.06 and 0.13 eV deeper than measured."}}, "run_times": {"this_property": ["Our DFT code, r²SCAN single point (22 atoms, 24 k-points): 12 s on 4 vCPUs (AMD EPYC).", "Our DFT code, HSE06 single point with band energies (22 atoms, 30 k-points, bands at 4 k-points): 2.3 min on 32 vCPUs (AMD EPYC).", "Our DFT code, r²SCAN single point with band energies (22 atoms, 36 k-points, bands at 4 k-points): 18 s on 4 vCPUs (AMD EPYC).", "Our DFT code, r²SCAN DFPT Γ-point phonons, permittivity and Born charges with their ground state (22 atoms, 32 k-points, further k-points of its own for the field's response): 81 s on 16 vCPUs (AMD EPYC).", "pydefect, finite-size charge corrections, 13 runs: 2 to 3 s each on 4 vCPUs (AMD EPYC), summing to 28 s.", "Its runs, timed or not, include those on the perfect crystal, and the semilocal search for the defect's structures."]}}